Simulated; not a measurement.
{"series": "On fluorides and fluorinated surfaces, HfCl₄ hands one Cl to a metal atom, and leaves with one of the surface's halogen atoms", "what_changes": "the surface", "about": "These values are gathered from the members' own records, and the series may have further members that aren't given here. A pair of members is compared in the methods that have both. The methods disagree on it if two put it in opposite orders, each by more than any stated margin, and it's otherwise too close to tell if one is within that margin. Signs are counted likewise. A percentage is null where the mean size is within the margin. Agreement between methods doesn't show that they're right.", "quantities": [{"quantity": "the barrier from the lowest earlier minimum on the surface to the saddle, in eV", "methods_and_checks": ["A model of a step in thermal atomic layer etching. Materials and reagents are varied systematically, so this pair needn't be a known or workable etch. A star marks what is bound to the surface. Each gas is the one written molecule, though some would condense or form dimers, as those of Al and Ga do strongly. Plane-wave PAW DFT on slabs in the DFT code, with no zero-point terms. A learned potential proposed the structures, r²SCAN+rVV10 converged them, and any other method is a single point on those. This sort missed our check against the temperatures at which chlorosilanes begin to exchange Cl for F on fluoride powders, which tests only an order. Over 14 cases, the path's highest point over the free reagent in r²SCAN+rVV10 put 16 of 22 like pairs (73%) in the measured order, where the mark was 75% and chance gives 50%. No other reagent or sort of surface was tested. Si(CH₃)₄, which doesn't react, lay above SiCl₄ on 5 of the 5 fluorides that have both values, where the mark was 5 of 6. No single step's measured barrier was found. RPBE has no dispersion term, so can put a state that dispersion binds, as it does a large adsorbed molecule, far too high. The methods' agreement is therefore also counted without it. A search with twice the effort and another seed led DFT to a highest saddle or a product over 0.1 eV lower in 8 of 28 repeated cases (by up to 1.19 eV), and to another sort of outcome in 3. On bare oxides alone, it found a lower one in 4 of 7. "], "members": [{"member": "LaF₃(0001)", "note": "F* + HfCl₄ → Cl* + HfFCl₃. Hf goes to a bridging F of the same La atom. The Hf–F bond is already made at the path's start, and its forming may have a barrier. In r²SCAN+rVV10 this path's own products lie 1.1 eV above the saddle.", "r²SCAN+rVV10": 0.56, "HSE06-D3(BJ)": 0.48, "rev-vdW-DF2": 0.48, "RPBE": 0.26, "ωB97M-V": 0.58}, {"member": "LiF(100)", "note": "F* + HfCl₄ → Cl* + HfFCl₃. Hf goes to a bridging F of the same Li atom. The path rises with no saddle."}, {"member": "fluorinated wurtzite ZnO(10-10), with 11.9 F per nm²", "note": "No reliable value was found."}, {"member": "α-cristobalite SiO₂(101) with 4.9 F per nm²", "note": "F* + HfCl₄ → Cl* + HfFCl₃. Hf goes to a terminal F of the same Si atom. The Hf–F bond is already made at the path's start, and its forming may have a barrier.", "r²SCAN+rVV10": 0.99, "HSE06-D3(BJ)": 1.05, "rev-vdW-DF2": 1.0, "RPBE": 1.42, "ωB97M-V": 0.98}], "agreement": {"margin": 0.03, "all methods but RPBE": {"on_each_member's_sign": {"agree": 2, "disagree": 0}, "on_each_pair's_order": {"agree": 1, "disagree": 0}}, "all methods": {"on_each_member's_sign": {"agree": 2, "disagree": 0}, "on_each_pair's_order": {"agree": 1, "disagree": 0}}, "HSE06-D3(BJ) against r²SCAN+rVV10": {"on_each_member's_sign": {"agree": 2, "disagree": 0}, "on_each_pair's_order": {"agree": 1, "disagree": 0}, "mean_difference": -0.01, "mean_absolute_difference_as_percent_of_the_mean_size": 9.0, "mean_absolute_difference_in_changes_between_members_as_percent_of_their_mean_size": 32.6}, "rev-vdW-DF2 against r²SCAN+rVV10": {"on_each_member's_sign": {"agree": 2, "disagree": 0}, "on_each_pair's_order": {"agree": 1, "disagree": 0}, "mean_difference": -0.035, "mean_absolute_difference_as_percent_of_the_mean_size": 5.8, "mean_absolute_difference_in_changes_between_members_as_percent_of_their_mean_size": 20.9}, "ωB97M-V against r²SCAN+rVV10": {"on_each_member's_sign": {"agree": 2, "disagree": 0}, "on_each_pair's_order": {"agree": 1, "disagree": 0}, "mean_difference": 0.005, "mean_absolute_difference_as_percent_of_the_mean_size": 1.9, "mean_absolute_difference_in_changes_between_members_as_percent_of_their_mean_size": 7.0}, "RPBE against r²SCAN+rVV10": {"on_each_member's_sign": {"agree": 2, "disagree": 0}, "on_each_pair's_order": {"agree": 1, "disagree": 0}, "mean_difference": 0.065, "mean_absolute_difference_as_percent_of_the_mean_size": 47.1, "mean_absolute_difference_in_changes_between_members_as_percent_of_their_mean_size": 169.8}}}, {"quantity": "the largest rise on the whole way from the reactants to the products, any desorption included, in eV", "methods_and_checks": ["A model of a step in thermal atomic layer etching. Materials and reagents are varied systematically, so this pair needn't be a known or workable etch. A star marks what is bound to the surface. Each gas is the one written molecule, though some would condense or form dimers, as those of Al and Ga do strongly. Plane-wave PAW DFT on slabs in the DFT code, with no zero-point terms. A learned potential proposed the structures, r²SCAN+rVV10 converged them, and any other method is a single point on those. This sort missed our check against the temperatures at which chlorosilanes begin to exchange Cl for F on fluoride powders, which tests only an order. Over 14 cases, the path's highest point over the free reagent in r²SCAN+rVV10 put 16 of 22 like pairs (73%) in the measured order, where the mark was 75% and chance gives 50%. No other reagent or sort of surface was tested. Si(CH₃)₄, which doesn't react, lay above SiCl₄ on 5 of the 5 fluorides that have both values, where the mark was 5 of 6. No single step's measured barrier was found. RPBE has no dispersion term, so can put a state that dispersion binds, as it does a large adsorbed molecule, far too high. The methods' agreement is therefore also counted without it. A search with twice the effort and another seed led DFT to a highest saddle or a product over 0.1 eV lower in 8 of 28 repeated cases (by up to 1.19 eV), and to another sort of outcome in 3. On bare oxides alone, it found a lower one in 4 of 7. "], "members": [{"member": "LaF₃(0001)", "note": "F* + HfCl₄ → Cl* + HfFCl₃. Hf goes to a bridging F of the same La atom. The Hf–F bond is already made at the path's start, and its forming may have a barrier. In r²SCAN+rVV10 this path's own products lie 1.1 eV above the saddle.", "HSE06-D3(BJ)": 1.85, "rev-vdW-DF2": 1.38, "RPBE": 0.31, "ωB97M-V": 1.9}, {"member": "LiF(100)", "note": "F* + HfCl₄ → Cl* + HfFCl₃. Hf goes to a bridging F of the same Li atom. No saddle was found on its path.", "r²SCAN+rVV10": 1.1, "HSE06-D3(BJ)": 1.28, "rev-vdW-DF2": 0.92, "RPBE": 0.18, "ωB97M-V": 1.07}, {"member": "fluorinated wurtzite ZnO(10-10), with 11.9 F per nm²", "note": "No reliable value was found."}, {"member": "α-cristobalite SiO₂(101) with 4.9 F per nm²", "note": "F* + HfCl₄ → Cl* + HfFCl₃. Hf goes to a terminal F of the same Si atom. The Hf–F bond is already made at the path's start, and its forming may have a barrier.", "r²SCAN+rVV10": 0.99, "HSE06-D3(BJ)": 1.05, "rev-vdW-DF2": 1.0, "RPBE": 1.73, "ωB97M-V": 0.98}]}, {"quantity": "the saddle's energy from the gas, in eV", "methods_and_checks": ["A model of a step in thermal atomic layer etching. Materials and reagents are varied systematically, so this pair needn't be a known or workable etch. A star marks what is bound to the surface. Each gas is the one written molecule, though some would condense or form dimers, as those of Al and Ga do strongly. Plane-wave PAW DFT on slabs in the DFT code, with no zero-point terms. A learned potential proposed the structures, r²SCAN+rVV10 converged them, and any other method is a single point on those. This sort missed our check against the temperatures at which chlorosilanes begin to exchange Cl for F on fluoride powders, which tests only an order. Over 14 cases, the path's highest point over the free reagent in r²SCAN+rVV10 put 16 of 22 like pairs (73%) in the measured order, where the mark was 75% and chance gives 50%. No other reagent or sort of surface was tested. Si(CH₃)₄, which doesn't react, lay above SiCl₄ on 5 of the 5 fluorides that have both values, where the mark was 5 of 6. No single step's measured barrier was found. RPBE has no dispersion term, so can put a state that dispersion binds, as it does a large adsorbed molecule, far too high. The methods' agreement is therefore also counted without it. A search with twice the effort and another seed led DFT to a highest saddle or a product over 0.1 eV lower in 8 of 28 repeated cases (by up to 1.19 eV), and to another sort of outcome in 3. On bare oxides alone, it found a lower one in 4 of 7. "], "members": [{"member": "LaF₃(0001)", "note": "F* + HfCl₄ → Cl* + HfFCl₃. Hf goes to a bridging F of the same La atom. The Hf–F bond is already made at the path's start, and its forming may have a barrier. In r²SCAN+rVV10 this path's own products lie 1.1 eV above the saddle.", "r²SCAN+rVV10": -1.49, "HSE06-D3(BJ)": -1.63, "rev-vdW-DF2": -1.05, "RPBE": 0.31, "ωB97M-V": -1.59}, {"member": "LiF(100)", "note": "F* + HfCl₄ → Cl* + HfFCl₃. Hf goes to a bridging F of the same Li atom. The path rises with no saddle."}, {"member": "fluorinated wurtzite ZnO(10-10), with 11.9 F per nm²", "note": "No reliable value was found."}, {"member": "α-cristobalite SiO₂(101) with 4.9 F per nm²", "note": "F* + HfCl₄ → Cl* + HfFCl₃. Hf goes to a terminal F of the same Si atom. The Hf–F bond is already made at the path's start, and its forming may have a barrier.", "r²SCAN+rVV10": 0.54, "HSE06-D3(BJ)": 0.55, "rev-vdW-DF2": 0.69, "RPBE": 1.73, "ωB97M-V": 0.5}], "agreement": {"margin": 0.03, "all methods but RPBE": {"on_each_member's_sign": {"agree": 2, "disagree": 0}, "on_each_pair's_order": {"agree": 1, "disagree": 0}}, "all methods": {"on_each_member's_sign": {"agree": 1, "disagree": 1}, "on_each_pair's_order": {"agree": 1, "disagree": 0}}, "HSE06-D3(BJ) against r²SCAN+rVV10": {"on_each_member's_sign": {"agree": 2, "disagree": 0}, "on_each_pair's_order": {"agree": 1, "disagree": 0}, "mean_difference": -0.065, "mean_absolute_difference_as_percent_of_the_mean_size": 7.4, "mean_absolute_difference_in_changes_between_members_as_percent_of_their_mean_size": 7.4}, "rev-vdW-DF2 against r²SCAN+rVV10": {"on_each_member's_sign": {"agree": 2, "disagree": 0}, "on_each_pair's_order": {"agree": 1, "disagree": 0}, "mean_difference": 0.295, "mean_absolute_difference_as_percent_of_the_mean_size": 29.1, "mean_absolute_difference_in_changes_between_members_as_percent_of_their_mean_size": 14.3}, "ωB97M-V against r²SCAN+rVV10": {"on_each_member's_sign": {"agree": 2, "disagree": 0}, "on_each_pair's_order": {"agree": 1, "disagree": 0}, "mean_difference": -0.07, "mean_absolute_difference_as_percent_of_the_mean_size": 6.9, "mean_absolute_difference_in_changes_between_members_as_percent_of_their_mean_size": 3.0}, "RPBE against r²SCAN+rVV10": {"on_each_member's_sign": {"agree": 1, "disagree": 1}, "on_each_pair's_order": {"agree": 1, "disagree": 0}, "mean_difference": 1.5, "mean_absolute_difference_as_percent_of_the_mean_size": 147.3, "mean_absolute_difference_in_changes_between_members_as_percent_of_their_mean_size": 30.0}}}, {"quantity": "the adsorption energy, in eV", "methods_and_checks": ["A model of a step in thermal atomic layer etching. Materials and reagents are varied systematically, so this pair needn't be a known or workable etch. A star marks what is bound to the surface. Each gas is the one written molecule, though some would condense or form dimers, as those of Al and Ga do strongly. Plane-wave PAW DFT on slabs in the DFT code, with no zero-point terms. A learned potential proposed the structures, r²SCAN+rVV10 converged them, and any other method is a single point on those. This sort missed our check against the temperatures at which chlorosilanes begin to exchange Cl for F on fluoride powders, which tests only an order. Over 14 cases, the path's highest point over the free reagent in r²SCAN+rVV10 put 16 of 22 like pairs (73%) in the measured order, where the mark was 75% and chance gives 50%. No other reagent or sort of surface was tested. Si(CH₃)₄, which doesn't react, lay above SiCl₄ on 5 of the 5 fluorides that have both values, where the mark was 5 of 6. No single step's measured barrier was found. RPBE has no dispersion term, so can put a state that dispersion binds, as it does a large adsorbed molecule, far too high. The methods' agreement is therefore also counted without it. A search with twice the effort and another seed led DFT to a highest saddle or a product over 0.1 eV lower in 8 of 28 repeated cases (by up to 1.19 eV), and to another sort of outcome in 3. On bare oxides alone, it found a lower one in 4 of 7. "], "members": [{"member": "LaF₃(0001)", "note": "F* + HfCl₄ → Cl* + HfFCl₃. The gas is bound as an adduct, by its Hf to the surface's F.", "r²SCAN+rVV10": -2.06, "HSE06-D3(BJ)": -2.11, "rev-vdW-DF2": -1.54, "RPBE": 0.05, "ωB97M-V": -2.17}, {"member": "LiF(100)", "note": "F* + HfCl₄ → Cl* + HfFCl₃. The gas is bound as an adduct, by its Hf to the surface's F.", "r²SCAN+rVV10": -1.0, "HSE06-D3(BJ)": -1.3, "rev-vdW-DF2": -0.76, "RPBE": 0.03, "ωB97M-V": -1.01}, {"member": "fluorinated wurtzite ZnO(10-10), with 11.9 F per nm²", "note": "F* + HfCl₄ → Cl* + HfFCl₃. The gas is bound as an adduct, by its Hf to the surface's O. It's on the prepared surface, which can rebuild to a lower form. Its own record lists a doubt. In the adsorbed complex, from which the barrier counts, a Cl bridges to Zn134, which has moved 1.9 Å from its site and let go of O118. That Hf–Cl bond is 17% longer than in the gas, and a second Cl bridges to Zn132, which is equivalent to the reacting atom and has let go of F140. ", "r²SCAN+rVV10": -2.33, "HSE06-D3(BJ)": -2.23, "rev-vdW-DF2": -1.72, "RPBE": 0.01, "ωB97M-V": -2.38}, {"member": "α-cristobalite SiO₂(101) with 4.9 F per nm²", "note": "F* + HfCl₄ → Cl* + HfFCl₃. The gas is bound as an adduct, by its Hf to the surface's F.", "r²SCAN+rVV10": -0.45, "HSE06-D3(BJ)": -0.5, "rev-vdW-DF2": -0.31, "RPBE": 0.31, "ωB97M-V": -0.47}], "agreement": {"margin": 0.03, "all methods but RPBE": {"on_each_member's_sign": {"agree": 4, "disagree": 0}, "on_each_pair's_order": {"agree": 6, "disagree": 0}}, "all methods": {"on_each_member's_sign": {"agree": 0, "disagree": 2, "too_close_to_tell": 2}, "on_each_pair's_order": {"agree": 4, "disagree": 0, "too_close_to_tell": 2}}, "HSE06-D3(BJ) against r²SCAN+rVV10": {"on_each_member's_sign": {"agree": 4, "disagree": 0}, "on_each_pair's_order": {"agree": 6, "disagree": 0}, "mean_difference": -0.075, "mean_absolute_difference_as_percent_of_the_mean_size": 8.6, "mean_absolute_difference_in_changes_between_members_as_percent_of_their_mean_size": 17.9}, "rev-vdW-DF2 against r²SCAN+rVV10": {"on_each_member's_sign": {"agree": 4, "disagree": 0}, "on_each_pair's_order": {"agree": 6, "disagree": 0}, "mean_difference": 0.378, "mean_absolute_difference_as_percent_of_the_mean_size": 25.9, "mean_absolute_difference_in_changes_between_members_as_percent_of_their_mean_size": 25.2}, "ωB97M-V against r²SCAN+rVV10": {"on_each_member's_sign": {"agree": 4, "disagree": 0}, "on_each_pair's_order": {"agree": 6, "disagree": 0}, "mean_difference": -0.0475, "mean_absolute_difference_as_percent_of_the_mean_size": 3.3, "mean_absolute_difference_in_changes_between_members_as_percent_of_their_mean_size": 4.9}, "RPBE against r²SCAN+rVV10": {"on_each_member's_sign": {"agree": 0, "disagree": 2, "too_close_to_tell": 2}, "on_each_pair's_order": {"agree": 4, "disagree": 0, "too_close_to_tell": 2}, "mean_difference": 1.56, "mean_absolute_difference_as_percent_of_the_mean_size": 106.8, "mean_absolute_difference_in_changes_between_members_as_percent_of_their_mean_size": 86.9}}}, {"quantity": "the reaction energy, in eV", "methods_and_checks": ["A model of a step in thermal atomic layer etching. Materials and reagents are varied systematically, so this pair needn't be a known or workable etch. A star marks what is bound to the surface. Each gas is the one written molecule, though some would condense or form dimers, as those of Al and Ga do strongly. Plane-wave PAW DFT on slabs in the DFT code, with no zero-point terms. A learned potential proposed the structures, r²SCAN+rVV10 converged them, and any other method is a single point on those. This sort missed our check against the temperatures at which chlorosilanes begin to exchange Cl for F on fluoride powders, which tests only an order. Over 14 cases, the path's highest point over the free reagent in r²SCAN+rVV10 put 16 of 22 like pairs (73%) in the measured order, where the mark was 75% and chance gives 50%. No other reagent or sort of surface was tested. Si(CH₃)₄, which doesn't react, lay above SiCl₄ on 5 of the 5 fluorides that have both values, where the mark was 5 of 6. No single step's measured barrier was found. RPBE has no dispersion term, so can put a state that dispersion binds, as it does a large adsorbed molecule, far too high. The methods' agreement is therefore also counted without it. A search with twice the effort and another seed led DFT to a highest saddle or a product over 0.1 eV lower in 8 of 28 repeated cases (by up to 1.19 eV), and to another sort of outcome in 3. On bare oxides alone, it found a lower one in 4 of 7. "], "members": [{"member": "LaF₃(0001)", "note": "F* + HfCl₄ → Cl* + HfFCl₃.", "r²SCAN+rVV10": -0.35, "HSE06-D3(BJ)": -0.42, "rev-vdW-DF2": -0.31, "RPBE": -0.18, "ωB97M-V": -0.42}, {"member": "LiF(100)", "note": "F* + HfCl₄ → Cl* + HfFCl₃.", "r²SCAN+rVV10": 0.1, "HSE06-D3(BJ)": -0.02, "rev-vdW-DF2": 0.16, "RPBE": 0.21, "ωB97M-V": 0.06}, {"member": "fluorinated wurtzite ZnO(10-10), with 11.9 F per nm²", "note": "F* + HfCl₄ → Cl* + HfFCl₃. It's on the prepared surface, which can rebuild to a lower form. Its own record lists a doubt.", "r²SCAN+rVV10": -0.78, "HSE06-D3(BJ)": -0.82, "rev-vdW-DF2": -0.76, "RPBE": -0.61, "ωB97M-V": -0.77}, {"member": "α-cristobalite SiO₂(101) with 4.9 F per nm²", "note": "F* + HfCl₄ → Cl* + HfFCl₃.", "r²SCAN+rVV10": 0.34, "HSE06-D3(BJ)": 0.3, "rev-vdW-DF2": 0.27, "RPBE": 0.28, "ωB97M-V": 0.31}], "agreement": {"margin": 0.03, "all methods but RPBE": {"on_each_member's_sign": {"agree": 3, "disagree": 0, "too_close_to_tell": 1}, "on_each_pair's_order": {"agree": 6, "disagree": 0}}, "all methods": {"on_each_member's_sign": {"agree": 3, "disagree": 0, "too_close_to_tell": 1}, "on_each_pair's_order": {"agree": 6, "disagree": 0}}, "HSE06-D3(BJ) against r²SCAN+rVV10": {"on_each_member's_sign": {"agree": 3, "disagree": 0, "too_close_to_tell": 1}, "on_each_pair's_order": {"agree": 6, "disagree": 0}, "mean_difference": -0.0675, "mean_absolute_difference_as_percent_of_the_mean_size": 17.2, "mean_absolute_difference_in_changes_between_members_as_percent_of_their_mean_size": 7.1}, "rev-vdW-DF2 against r²SCAN+rVV10": {"on_each_member's_sign": {"agree": 4, "disagree": 0}, "on_each_pair's_order": {"agree": 6, "disagree": 0}, "mean_difference": 0.0125, "mean_absolute_difference_as_percent_of_the_mean_size": 12.1, "mean_absolute_difference_in_changes_between_members_as_percent_of_their_mean_size": 10.8}, "ωB97M-V against r²SCAN+rVV10": {"on_each_member's_sign": {"agree": 4, "disagree": 0}, "on_each_pair's_order": {"agree": 6, "disagree": 0}, "mean_difference": -0.0325, "mean_absolute_difference_as_percent_of_the_mean_size": 9.6, "mean_absolute_difference_in_changes_between_members_as_percent_of_their_mean_size": 6.6}, "RPBE against r²SCAN+rVV10": {"on_each_member's_sign": {"agree": 4, "disagree": 0}, "on_each_pair's_order": {"agree": 6, "disagree": 0}, "mean_difference": 0.0975, "mean_absolute_difference_as_percent_of_the_mean_size": 32.5, "mean_absolute_difference_in_changes_between_members_as_percent_of_their_mean_size": 19.7}}}]}